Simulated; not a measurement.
{"material": "amorphous Hf₆₂Zr₃₈ oxide", "family": "amorphous high-κ oxides", "design": {"base": "Hf", "second": "Zr", "second_percent": 38, "third": null, "third_percent": 0, "fourth": null, "fourth_percent": 0, "nitrogen": 0}, "nominal_atomic_percent": {"Hf": 20.67, "O": 66.67, "Zr": 12.67}, "method": "One cell of this glass, which learned potentials quenched from the melt and DFT then relaxed. One cell's values scatter about the glass's. Springs kept the hot anions from pairing. So fast a quench leaves more disorder than a real glass has, and the composition may really crystallise or unmix. VASP then calculated the cells in r²SCAN+rVV10 at one k-point, without spin. A cell counts as relaxed if no force is over 0.15 eV/Å. A learned potential proposes how the ions follow a strain or a field, and directions in which it slides are pinned. That can leave one cell's modulus a fifth too high. The moduli are Voigt's averages, an upper bound. Neighbours are counted within 1.32 times the cation's usual distance to its three nearest anions, and their means are over the cations. The mean bond length averages each kind of bond's median. The formation energy is from the elements' crystals and molecules, whose runs had their own cutoff and k-meshes, with no correction. The electrons' responses are plain r²SCAN's. The spectrum is of independent electrons on a finer mesh, with the empty bands raised by HSE06's shift. Tauc's line is fitted where α is 30,000 to 200,000 per cm, and no gap is given where it ends well below the cells' lowest transitions. The index is at 633 nm, from ε∞ in a finite field, with that spectrum's dispersion.", "check_against_measurements": {"summary": "Against measurements on dense films and bulk glasses of oxides and oxynitrides, this method's mean error, and its root-mean-square error in a change, were: density 1% low and 5% (45 cases); Young's modulus 18% low and 21% (29 cases); index 1% high and 3% (34 cases); dielectric constant κ 3% low and 37% (76 cases); Tauc gap 13% low and 23% (31 cases, and 1 with no value). Over amorphous materials of all sorts, they were 1% high and 2% for 50 bond lengths, and 1% high and 13% for 53 coordination numbers. No formation energy or thermal conductivity was compared.", "properties": {"density": {"bar": "met", "least_change_taken_as_resolved": "12%"}, "Young's modulus": {"bar": "missed, with an error in a change of 21% (23% among films), against a bar of 11% and 64% for predicting no change", "least_change_taken_as_resolved": "26%"}, "refractive index": {"bar": "missed, with an error in a change of 4.1% among films, against a bar of 3.5% and 19% for predicting no change", "least_change_taken_as_resolved": "7%"}, "dielectric constant κ": {"bar": "missed, with an error in a change of 37% (45% among films), against a bar of 15% and 90% for predicting no change", "least_change_taken_as_resolved": "57%"}, "Tauc gap": {"bar": "missed, with an error in a change of 23%, against a bar of 9% and 39% for predicting no change", "least_change_taken_as_resolved": "26%"}, "mean bond length": {"bar": "missed, with an error in a change of 2.7% among films, against a bar of 2% and 22% for predicting no change", "least_change_taken_as_resolved": "4%"}, "mean coordination number": {"bar": "missed, with an error in a change of 13% (15% among films), against a bar of 10% and 69% for predicting no change", "least_change_taken_as_resolved": "17%"}}}, "known_limit": "In the comparison with measurements, five of nine films with much La or Zr had a calculated κ of 1.6 to 1.8 times the measured one, though two of LaLuO₃ had a third too little. So a rise in κ that comes from adding either may not be real.", "atoms_in_the_cell": {"Hf": 21, "O": 66, "Zr": 12}, "density_g_per_cm3": 8.122, "youngs_modulus_gpa": 153.174, "mean_coordination": 6.636, "mean_bond_length_angstrom": 2.133, "formation_energy_ev_per_atom": -3.702, "bulk_modulus_gpa": 136.649, "shear_modulus_gpa": 58.322, "failures": [], "structure_from_the_learned_potential": {"cubic_cell_side_angstrom": 10.722, "positions_angstrom": {"Hf": [[0.759, 10.177, 1.013], [3.664, 3.798, 2.82], [0.378, 2.167, 2.191], [8.93, 0.475, 3.743], [1.134, 5.944, 4.074], [4.772, 6.909, 8.112], [3.875, 8.899, 4.942], [9.034, 7.641, 2.339], [5.953, 6.465, 2.49], [9.885, 4.327, 10.282], [4.983, 4.73, 10.501], [3.948, 1.593, 0.026], [3.829, 8.399, 0.621], [1.961, 5.011, 7.674], [0.442, 7.881, 9.882], [9.103, 9.601, 7.1], [0.92, 1.692, 8.266], [4.559, 4.658, 5.676], [9.025, 3.583, 4.581], [7.152, 2.751, 1.865], [5.89, 9.907, 7.978]], "O": [[0.946, 6.694, 8.367], [8.342, 3.499, 0.439], [1.2, 4.363, 9.425], [3.337, 3.613, 7.016], [10.167, 0.941, 0.62], [4.506, 8.427, 9.445], [10.125, 4.99, 3.681], [7.092, 3.483, 3.836], [4.85, 5.184, 3.721], [10.165, 2.594, 9.301], [8.131, 1.659, 5.274], [8.239, 9.449, 2.743], [4.322, 2.669, 4.64], [0.13, 0.008, 3.001], [5.532, 8.366, 1.807], [10.65, 7.656, 3.559], [8.731, 4.673, 6.304], [2.275, 7.714, 4.638], [2.441, 1.185, 6.811], [10.595, 6.135, 0.253], [4.684, 2.078, 2.029], [8.882, 5.531, 8.803], [9.09, 2.313, 2.704], [2.191, 5.334, 2.439], [5.985, 4.439, 1.521], [5.86, 3.278, 6.611], [6.252, 5.694, 9.206], [5.334, 0.657, 6.59], [5.025, 2.974, 9.537], [9.379, 8.118, 8.748], [4.814, 0.463, 9.124], [2.503, 9.376, 2.014], [7.697, 6.669, 1.077], [0.056, 2.372, 4.472], [0.818, 3.239, 6.978], [0.711, 5.676, 6.076], [9.734, 10.27, 5.297], [3.349, 3.756, 0.708], [4.686, 8.592, 6.731], [0.469, 3.757, 1.1], [2.239, 2.253, 3.232], [6.698, 7.94, 8.125], [4.872, 10.486, 3.966], [0.238, 8.568, 6.584], [6.048, 5.931, 6.52], [2.113, 1.104, 1.093], [8.721, 7.597, 6.137], [7.707, 2.692, 8.584], [7.344, 9.126, 10.659], [4.522, 10.504, 0.953], [2.623, 1.847, 9.277], [10.13, 8.626, 0.86], [5.222, 7.654, 4.212], [10.179, 0.317, 8.134], [6.967, 0.903, 3.06], [2.129, 7.339, 0.218], [3.506, 6.116, 6.728], [7.159, 9.585, 6.099], [7.12, 1.137, 0.467], [2.383, 10.379, 4.582], [2.538, 4.43, 4.709], [1.334, 9.653, 9.924], [7.6, 6.921, 3.702], [3.526, 5.594, 9.252], [7.721, 10.59, 8.427], [4.418, 6.382, 0.965]], "Zr": [[1.928, 5.32, 0.391], [6.576, 10.118, 1.503], [6.103, 1.589, 4.888], [3.334, 0.418, 2.798], [0.707, 9.185, 4.74], [4.273, 1.944, 7.752], [7.733, 7.388, 9.802], [9.97, 6.5, 7.151], [8.63, 1.278, 9.677], [6.813, 7.667, 5.562], [1.941, 2.528, 5.363], [7.317, 4.339, 7.71]]}}, "structure_relaxed_by_dft": {"cubic_cell_side_angstrom": 10.644, "positions_angstrom": {"Hf": [[0.658, 9.99, 1.125], [3.731, 3.764, 2.791], [0.359, 2.112, 2.234], [8.711, 0.272, 3.812], [1.161, 5.934, 4.04], [4.779, 6.844, 7.978], [3.823, 8.822, 4.988], [9.175, 6.962, 2.205], [5.853, 6.47, 2.433], [9.61, 4.199, 10.112], [4.936, 4.713, 10.394], [3.812, 1.575, 0.089], [3.644, 8.334, 0.601], [1.956, 4.974, 7.608], [0.443, 7.742, 9.856], [9.079, 9.6, 6.953], [0.957, 1.587, 8.169], [4.6, 4.616, 5.623], [8.937, 3.621, 4.455], [7.014, 2.69, 1.914], [5.803, 9.782, 8.285]], "O": [[1.013, 6.747, 8.219], [8.23, 3.72, 0.747], [0.979, 4.504, 9.307], [3.344, 3.583, 6.952], [9.997, 0.775, 0.629], [4.442, 8.314, 9.354], [9.862, 5.268, 3.375], [7.056, 3.571, 3.765], [4.808, 5.214, 3.72], [10.251, 2.422, 9.391], [8.102, 1.775, 5.271], [8.155, 9.334, 2.584], [4.391, 2.632, 4.631], [0.075, 0.002, 3.044], [5.386, 8.344, 1.758], [0.013, 7.673, 3.411], [8.712, 4.669, 6.2], [2.25, 7.618, 4.614], [2.503, 1.142, 6.783], [10.216, 6.048, 0.401], [4.67, 2.027, 2.004], [8.82, 5.595, 8.685], [8.995, 2.123, 2.766], [2.145, 5.185, 2.457], [5.74, 4.355, 1.582], [5.877, 3.207, 6.665], [6.224, 5.676, 9.107], [5.389, 0.567, 6.749], [5.035, 2.908, 9.524], [9.357, 8.123, 8.671], [4.609, 0.43, 9.195], [2.422, 9.235, 2.134], [7.478, 6.686, 0.979], [0.19, 2.774, 4.302], [0.831, 3.162, 6.939], [0.693, 5.576, 5.974], [9.949, 10.519, 5.393], [3.295, 3.677, 0.683], [4.782, 8.601, 6.706], [0.364, 3.649, 1.049], [2.299, 2.2, 3.217], [6.722, 7.909, 7.941], [4.82, 10.391, 4.078], [0.208, 8.465, 6.441], [6.062, 5.905, 6.412], [1.997, 1.042, 1.129], [8.628, 7.607, 6.1], [7.959, 2.963, 8.823], [6.957, 9.173, 10.241], [4.387, 10.413, 1.003], [2.568, 1.997, 9.213], [9.975, 8.473, 0.831], [5.152, 7.637, 4.145], [10.168, 0.162, 8.226], [6.812, 0.874, 3.09], [2.011, 7.079, 0.327], [3.5, 6.1, 6.618], [7.422, 9.746, 5.403], [7.144, 1.115, 0.463], [2.374, 10.316, 4.611], [2.605, 4.413, 4.696], [1.555, 9.387, 10.063], [7.553, 6.836, 3.605], [3.503, 5.482, 9.112], [7.658, 10.614, 8.171], [4.349, 6.347, 0.914]], "Zr": [[1.804, 5.075, 0.43], [6.581, 9.981, 1.48], [6.104, 1.435, 5.029], [3.352, 0.378, 2.815], [0.713, 9.168, 4.618], [4.266, 1.94, 7.765], [7.696, 7.363, 9.668], [9.944, 6.531, 7.061], [8.665, 1.131, 9.627], [6.813, 7.749, 5.358], [2.02, 2.538, 5.319], [7.323, 4.358, 7.618]]}}, "run_times": ["melt and quench on the learned potential PET-MAD-S 1.6 (with VASP's single points, to correct its pressure), 5 runs (102 atoms): 7,560 to 8,184 s each on 4 vCPUs (AMD EPYC).", "r²SCAN+rVV10 relaxation in VASP, 6 runs (99 to 102 atoms): 311 to 1,099 s each on 16 vCPUs (AMD EPYC, Intel Xeon).", "r²SCAN response to a field in VASP, 4 runs (102 atoms): 1,179 to 2,175 s each on 16 vCPUs (AMD EPYC, Intel Xeon).", "r²SCAN+rVV10 force constants in VASP, 4 runs (102 atoms): 566 to 886 s each on 16 vCPUs (AMD EPYC).", "r²SCAN+rVV10 elastic constants in VASP, 6 runs (99 to 102 atoms): 871 to 1,364 s each on 16 vCPUs (AMD EPYC, Intel Xeon).", "HSE06 levels in VASP, 4 runs (102 atoms): 227 to 380 s each on 16 vCPUs (AMD EPYC).", "r²SCAN optical spectrum in VASP, 4 runs (102 atoms): 579 to 1,205 s each on 16 vCPUs (AMD EPYC, Intel Xeon).", "melt and quench on the learned potential PET-MAD-S 1.6 (99 atoms): 6,242 s on 4 vCPUs (AMD EPYC)."]}